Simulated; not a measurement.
{"film": "amorphous Ga–Zn oxide (Ga:Zn = 1:2)", "defect": "one added H", "method": "Plane-wave PAW DFT in VASP 6.6.1, with the potentials In_d, Ga_d_GW, Zn, O and H, at 450 eV, in a periodic amorphous cell of about 72 metal atoms, made self-consistent at the one k-point (¼, ¼, ¼). Each run begins with a rough one in PBEsol, which in a charged cell gives a BRMIX warning, as it starts from neutral atoms. Every run is a single point at a structure that r²SCAN relaxed in our DFT code, in a cell that a learned potential had quenched. A defect's structure is a minimum from a search about one site. It needn't be the lowest there, nor its charge the stable one. The cell has one defect for about 100 O, and a uniform background cancels any charge. Its O are matched to the perfect film's by the least movement, which also names any vacant site, and a distance from the defect is from the nearest of that site and its H. The O K edge is the absorption of X-rays by one O's 1s electron, in the dipole approximation, as the mean of three polarisations. The cell is made self-consistent, without spin, with a whole 1s electron or half of one taken from that O and from the cell, in the meta-GGA r²SCAN or LAK. With that density held, the empty levels are found at four special k-points. A line's energy is its level, plus the cost in total energy of the whole hole in the same functional, plus one constant for each method, which puts crystalline ZnO's highest peak at 537.6 eV, the median of seven published spectra, which span 1.1 eV. Lines are Gaussians, 1 eV wide at half height, and there are no vibrations or excitations of a second electron. Everything is for 528 to 548 eV. The edge is where the cross-section first reaches 0.25 Mb, the mean energy is weighted by it, and a peak is a maximum that stands out by 3% of the highest. An initial-state shift is the depth of r²SCAN's 1s level with no hole, less the mean in the perfect cell. For that, the levels of the half of the atoms that lie furthest from the defect are aligned with the perfect cell's. The O is the hydroxyl's, or at a vacancy the one within 4 Å whose level the vacancy changes most, up or down. It's compared with the O at the same site of the perfect film. A film's spectrum would be the mean over all its O. The initial-state shifts aren't corrected for the charged defect's periodic images or background. In, Ga and Zn count as bonded to O within 2.65, 2.35 and 2.5 Å, and to H within 2.45, 2.2 and 2.25, and H to O within 1.3.", "film's_making": "The film is modelled by 7 cubic, periodic and stoichiometric cells of 156 atoms, with no surface and no hydrogen of their own. A learned potential cooled each from a melt, at 30 K/ps from 1,900 to 700 K, at no pressure. Most compositions were cooled more slowly, but those like this one then tend to crystallise. 1 more of this film's cells was dropped for beginning to crystallise. r²SCAN relaxed the cells to zero pressure, though a cube keeps a shear stress of about 1 GPa, and aged them: it put a vacancy (neutral, and +2) or a proton at each O, or a hydride beside each metal atom, relaxed, undid that and relaxed again, and kept any form that was over 0.04 eV lower with no O–O or metal–metal bond. A wider search can still find lower ones. A sputtered or ALD film isn't made so, and its structure may differ.", "known_errors": "At three sites in r²SCAN with a whole hole, a 3×3×3 mesh in place of the four k-points changed the cross-section by 1% on average, and moved the edge and peaks by at most 0.1 eV, though a faint peak can come or go. No larger cell was tried, and no second code has repeated a spectrum.", "lab_check": "Six measured peaks of crystalline β-Ga₂O₃, In₂O₃ and Mg(OH)₂ were compared with our nearest ones. On the scale that we had fixed beforehand, from the highest peaks of ZnO and MgO, r²SCAN's with a whole hole were 1.0 eV off on average, or 30% of the peaks' spacing, which misses our bar of 15%. That matched different peaks of MgO, so after seeing the spectra we set the scale here on ZnO alone. On it the miss is 0.5 eV (15%) with a whole hole in either functional, which is no fresh test. Half a hole does as well on the oxides, but gives no separate first peak in the hydroxide. The heights weren't checked, and we found no measured spectrum of a film like these or of a defect.", "series": "O K edges: added H atoms in amorphous Ga–Zn oxide (Ga:Zn = 1:2)", "cell": {"name": "cell 7, site 107", "atoms_with_no_defect": "Ga24 Zn48 O84", "side_Å": 12.62, "film's_density_g/cm³": 5.14}, "charge": "+1", "hydrogen_is": "a hydroxyl", "atoms_within_4_Å_of_the_defect_or_described_below,_by_their_numbers_in_this_cell,_xyz_in_Å": "H 156: 0.00 0.00 0.00; O 133: 0.02 0.92 -0.30; O 81: -0.70 -1.64 -0.49; Zn 48: -1.17 1.16 -1.80; Zn 58: 0.31 2.22 1.02; Ga 23: 0.29 -1.61 -2.07; Zn 36: -2.56 -0.96 0.23; O 107: -0.14 -0.90 2.64; O 75: -0.74 -0.34 -2.95; O 135: 2.11 -1.14 -1.90; O 114: -2.95 0.75 -1.01; Ga 6: -0.79 -3.25 0.38; O 138: 1.47 1.89 2.46; Zn 57: 1.46 0.10 3.15; O 150: -2.94 -0.22 2.01; O 121: 2.43 1.82 -1.92; O 92: -1.51 3.04 1.23; Ga 7: -1.73 -0.53 3.40; Zn 53: 1.04 3.11 -2.05; Ga 12: 2.49 0.35 -2.97; Zn 29: -3.16 2.24 0.42; O 145: 0.58 3.94 -0.17", "about_this_form": ["The film doesn't go back once this defect is undone, so its changes include a lasting rearrangement."], "O": "atom 133", "is": "a hydroxyl's O", "neighbours_(and_how_many_O_each_metal_has)": "Zn at 1.87 Å (4 O), Zn at 1.93 Å (4 O); H at 0.972 Å", "from_the_defect_Å": 0.97, "in_the_perfect_film": "Zn at 1.85 Å (4 O), Zn at 1.88 Å (4 O), Zn at 1.89 Å (4 O)", "moved_from_there_Å": 0.3, "initial-state_shift_in_r²SCAN_eV": -0.04, "of_which_the_change_from_the_perfect_film_eV": 0.83, "absorption_in_the_perfect_film": {"cross-section_in_Mb_at_every_0.5_eV_from_528_eV": {"r²SCAN, whole hole": "0.00 0.00 0.00 0.00 0.01 0.05 0.12 0.24 0.37 0.51 0.62 0.66 0.71 0.76 0.74 0.72 0.72 0.70 0.78 0.87 0.83 0.85 0.78 0.58 0.46 0.43 0.45 0.44 0.39 0.37 0.39 0.40 0.40 0.42 0.44 0.47 0.47 0.42 0.35 0.35 0.42", "r²SCAN, half a hole": "0.00 0.00 0.00 0.01 0.04 0.10 0.18 0.27 0.36 0.47 0.54 0.62 0.74 0.75 0.74 0.76 0.76 0.78 0.87 0.92 0.99 1.11 0.97 0.73 0.61 0.60 0.60 0.54 0.48 0.48 0.47 0.46 0.48 0.51 0.54 0.57 0.52 0.43 0.39 0.44 0.50", "LAK, whole hole": "0.00 0.00 0.00 0.00 0.02 0.06 0.15 0.28 0.40 0.52 0.61 0.66 0.74 0.76 0.71 0.68 0.67 0.67 0.78 0.86 0.83 0.82 0.71 0.53 0.42 0.40 0.42 0.41 0.37 0.36 0.38 0.38 0.39 0.41 0.44 0.47 0.46 0.40 0.34 0.36 0.43"}, "peaks_in_eV_(and_Mb)": {"r²SCAN, whole hole": "534.5 (0.76), 537.5 (0.87), 545.8 (0.48)", "r²SCAN, half a hole": "538.5 (1.11), 545.4 (0.57)", "LAK, whole hole": "534.3 (0.77), 537.5 (0.86), 541.1 (0.43), 545.7 (0.47)"}, "edge_eV": {"r²SCAN, whole hole": 531.52, "r²SCAN, half a hole": 531.4, "LAK, whole hole": 531.38}, "mean_energy_eV": {"r²SCAN, whole hole": 538.8, "r²SCAN, half a hole": 539.06, "LAK, whole hole": 538.73}}, "absorption_with_the_defect": {"cross-section_in_Mb_at_every_0.5_eV_from_528_eV": {"r²SCAN, whole hole": "0.00 0.00 0.00 0.00 0.00 0.00 0.00 0.00 0.01 0.05 0.12 0.23 0.34 0.43 0.49 0.60 0.87 1.09 1.16 1.39 1.50 1.30 1.14 1.04 0.86 0.68 0.55 0.50 0.47 0.46 0.44 0.37 0.35 0.36 0.36 0.37 0.40 0.38 0.36 0.37 0.37", "r²SCAN, half a hole": "0.00 0.00 0.00 0.00 0.00 0.00 0.00 0.01 0.04 0.08 0.14 0.20 0.26 0.28 0.32 0.44 0.58 0.64 0.72 0.87 1.02 1.17 1.29 1.50 1.57 1.27 0.93 0.77 0.73 0.68 0.58 0.52 0.51 0.47 0.46 0.49 0.49 0.47 0.46 0.43 0.42", "LAK, whole hole": "0.00 0.00 0.00 0.00 0.00 0.00 0.00 0.00 0.02 0.05 0.14 0.26 0.37 0.45 0.51 0.65 0.91 1.06 1.11 1.32 1.39 1.21 1.08 1.02 0.86 0.67 0.56 0.50 0.46 0.44 0.43 0.37 0.34 0.35 0.36 0.36 0.38 0.38 0.36 0.37 0.38"}, "peaks_in_eV_(and_Mb)": {"r²SCAN, whole hole": "537.9 (1.51)", "r²SCAN, half a hole": "539.8 (1.59)", "LAK, whole hole": "537.8 (1.41)"}, "edge_eV": {"r²SCAN, whole hole": 533.57, "r²SCAN, half a hole": 533.93, "LAK, whole hole": 533.46}, "mean_energy_eV": {"r²SCAN, whole hole": 539.57, "r²SCAN, half a hole": 540.4, "LAK, whole hole": 539.54}}, "change_from_the_perfect_film_eV": {"edge": {"r²SCAN, whole hole": 2.05, "r²SCAN, half a hole": 2.53, "LAK, whole hole": 2.08}, "mean energy": {"r²SCAN, whole hole": 0.77, "r²SCAN, half a hole": 1.34, "LAK, whole hole": 0.81}}, "run_times": ["r²SCAN ground state, with core levels and field gradients, in VASP, 2 runs (156 to 157 atoms): 470 to 473 s each on 16 vCPUs (AMD EPYC, Intel Xeon).", "r²SCAN single point with a core hole, and its absorption at that density, in VASP, 2 runs (156 to 157 atoms): 1,464 to 1,940 s each on 16 vCPUs (AMD EPYC, Intel Xeon).", "r²SCAN single point with half a core hole, and its absorption at that density, in VASP, 2 runs (156 to 157 atoms): 1,655 to 2,015 s each on 16 vCPUs (AMD EPYC, Intel Xeon).", "LAK single point with a core hole, and its absorption at that density, in VASP, 2 runs (156 to 157 atoms): 1,323 to 1,592 s each on 16 vCPUs (AMD EPYC).", "LAK ground state, with core levels and field gradients, in VASP, 2 runs (156 to 157 atoms): 529 to 677 s each on 16 vCPUs (AMD EPYC)."]}